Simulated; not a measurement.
{"formula": "C24H22Na2O12P4", "space_group": "P-1", "property": "spin–orbit splittings at the band edges", "method": {"name": "r²SCAN with spin–orbit coupling", "program": "dft", "known_error": "In our tests on 11 semiconductors with no atom heavier than tellurium, r²SCAN's split-off energies were typically 5% under the measured ones (in Carrier and Wei, arXiv:cond-mat/0403409), while its gaps are usually too narrow, and its spin splittings have had only one test against measurement (Sakano et al., arXiv:1205.3005)."}, "notes": ["The bands, and so the gap, were made self-consistent with spin–orbit coupling, with no atom moved.", "The crystal has an inversion, which with time reversal keeps every level twofold, so no band's spins are split.", "Coordinates of k are in the reciprocal axes of the conventional cell.", "The remaining notes are on the crystal's structure and ground state.", "The gap in r²SCAN+rVV10 is typically 20 to 30% too narrow, by our tests."], "structure": {"cell": {"a": 5.654, "b": 7.814, "c": 14.174, "alpha": 89.19, "beta": 84.76, "gamma": 82.56}, "sites": [["Na", "2i", 0.1978, 0.3144, 0.008], ["H", "2i", 0.005, 0.0391, 0.7223], ["H", "2i", 0.0845, 0.0117, 0.1155], ["H", "2i", 0.1321, 0.5058, 0.7733], ["H", "2i", 0.1003, 0.0989, 0.5566], ["H", "2i", 0.1819, 0.1555, 0.4254], ["H", "2i", 0.2512, 0.5833, 0.6105], ["H", "2i", 0.2792, 0.2132, 0.2588], ["H", "2i", 0.3443, 0.6438, 0.4814], ["H", "2i", 0.4608, 0.718, 0.3184], ["H", "2i", 0.4462, 0.5404, 0.889], ["H", "2i", 0.5043, 0.095, 0.8974], ["C", "2i", 0.0276, 0.4745, 0.7171], ["C", "2i", 0.0357, 0.5232, 0.4504], ["C", "2i", 0.0946, 0.5172, 0.624], ["C", "2i", 0.1729, 0.6101, 0.2605], ["C", "2i", 0.1842, -0.0033, 0.6904], ["C", "2i", 0.237, 0.6091, 0.4269], ["C", "2i", 0.2397, 0.0301, 0.5952], ["C", "2i", 0.3041, 0.6519, 0.3339], ["C", "2i", 0.357, 0.911, 0.7448], ["C", "2i", 0.361, 0.1107, 0.3945], ["C", "2i", 0.4154, 0.1443, 0.2993], ["C", "2i", 0.4695, 0.9797, 0.5505], ["P", "2i", 0.2581, 0.6625, 0.1393], ["P", "2i", 0.2977, 0.8868, 0.8703], ["O", "2i", 0.0248, 0.8736, 0.8926], ["O", "2i", 0.1057, 0.5816, 0.0772], ["O", "2i", 0.2604, 0.8582, 0.1316], ["O", "2i", 0.3339, 0.0611, 0.916], ["O", "2i", 0.4547, 0.736, 0.9058], ["O", "2i", 0.4666, 0.4114, 0.88]], "relaxed_in": "r²SCAN+rVV10", "starting_structure": "a measured one from the Crystallography Open Database"}, "values": {"r²SCAN_gap_without_the_coupling_eV": 3.13, "r²SCAN_gap_with_the_coupling_eV": 3.13, "valence_top_at": "zone-boundary point k = (0.5, 0.5, 0.5)", "conduction_bottom_at": "zone-boundary point k = (0.5, 0, 0.5)", "valence_spin_splitting_meV": 0, "valence_spin_splitting_coefficient_α_eV_Å": 0, "conduction_spin_splitting_meV": 0, "conduction_spin_splitting_coefficient_α_eV_Å": 0}, "ground_state": {"method": "r²SCAN+rVV10", "program": "dft", "energy_above_hull_meV_per_atom": 111, "magnetic_order": "none"}, "notes_on_the_results": {"notes": ["Without the coupling, neither edge is a threefold level that lies clear of the other bands, so no split-off energy is given."]}, "run_times": {"this_property": ["r²SCAN single point, 2 runs (64 atoms): 12 s (16 k-points) and 35 s (72 k-points) on 16 vCPUs (AMD EPYC).", "r²SCAN single point with band energies, 2 runs (64 atoms, 16 k-points): 20 s (bands at 30 k-points) and 37 s (bands at 71 k-points) on 16 vCPUs (AMD EPYC).", "r²SCAN+SOC single point with band energies (64 atoms, 16 k-points, with a search for the band edges over many further k-points): 42 s on 16 vCPUs (AMD EPYC).", "Together these used 39 vCPU-minutes."]}}